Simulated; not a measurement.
{"formula": "La3Ni6Rh2Pt", "space_group": "R-3m", "property": "plasma frequency and Fermi velocity", "method": {"name": "r²SCAN", "program": "The DFT code and BoltzTraP2 26.3.1", "known_error": "In our tests on 28 metals, its plasma frequencies missed the measured ones by 13% in the median and were mostly too high, most of all in the magnets Fe and FeSn, at 1.7 and 2.6 times the measured."}, "notes": ["BoltzTraP2 interpolated the bands from 290 irreducible k-points. The sums over the Fermi surface are at 300 K, without spin–orbit coupling. The plasma frequency is Drude's, unscreened. All electrons are taken to have one mean free path λ, which isn't calculated. Correlations that make electrons heavier are left out.", "These are the figures of the magnetic order that is given, and can change much with that order.", "The remaining notes are on the crystal's structure and ground state.", "The magnetic orders were compared without spin–orbit coupling, which is strong on Rh, and can change which is lowest."], "caution": "The crystal's structure or ground state is in some doubt; see the notes after the results.", "values": {"plasma_frequency_eV": 2.27, "rms_fermi_velocity_1e5_m_per_s": 2.18, "resistivity_times_mean_free_path_1e-16_ohm_m2": 24.0, "lowest_plasma_frequency_eV": 2.23, "highest_plasma_frequency_eV": 2.33, "resistivity_times_mean_free_path_along_best_axis_1e-16_ohm_m2": 23.5, "resistivity_times_mean_free_path_along_worst_axis_1e-16_ohm_m2": 24.3, "spin_polarisation_of_current_percent": 8}, "structure": {"cell": {"a": 5.102, "c": 26.032}, "sites": [["La", "3a", 0, 0, 0], ["La", "6c", 0, 0, 0.1356], ["Ni", "18h", 0.1665, 0.8335, 0.2524], ["Rh", "6c", 0, 0, 0.3311], ["Pt", "3b", 0, 0, 0.5]], "relaxed_in": "r²SCAN", "starting_structure": "a calculated one from the Open Quantum Materials Database"}, "ground_state": {"method": "r²SCAN", "program": "dft", "energy_above_hull_meV_per_atom": 91, "magnetic_order": "ferromagnetic", "kind_of_order_is_decided_in_this_method": false}, "notes_on_the_results": {"notes": ["The plasma frequency is 2.23 eV in the ab plane and 2.33 along c, with a root mean square of 2.27.", "The resistivity times λ is 24.3 × 10⁻¹⁶ Ω m² in the ab plane and 23.5 along c, with a harmonic mean of 24.0.", "The mean plasma frequency is 1.66 eV for the majority spin and 1.54 eV for the minority spin, which add in squares. In these sums the two spins have 0.18 and 0.49 states per eV and atom, with root-mean-square velocities of 3.08 and 1.73 × 10⁵ m/s. With one relaxation time, the current's spin polarisation is 8%, in favour of the majority spin.", "The remaining notes are on the crystal's structure and ground state.", "The magnetic order is undecided, since the lowest states are too close to rank with confidence. DFT often gives a metal weak moments that the real one lacks, so this one's may not be real."]}, "run_times": {"this_property": ["r²SCAN single point with band energies, 5 runs (12 atoms, 512 k-points, spin-polarised): from 18 s (bands at 132 k-points) to 2.0 min (bands at 320 k-points) on 16 vCPUs, summing to 3.7 min.", "BoltzTraP2, band interpolation and Boltzmann transport, 3 runs (12 atoms, 17 bands): from 7 s (290 irreducible k-points) to 9 s (50 irreducible k-points) on 4 vCPUs (Intel Xeon), summing to 24 s.", "Together these used 60 vCPU-minutes."]}}